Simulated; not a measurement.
{"formula": "Y2FeNi", "space_group": "Amm2", "property": "orbital make-up of the electronic states", "method": {"name": "r²SCAN, with Löwdin's projections of the states", "program": "our DFT code", "known_error": "In our tests on 61 crystals, our DFT code and VASP agreed within 0.05 eV on a centre and 1 point on a share nine times in ten, but another choice of orbitals often changes a share by 10 to 60% of itself, and typically moves a centre by 0.1 eV, or by 0.3 for an early metal's d and 0.7 for a metal's p."}, "notes": ["Our DFT code projects the states on free atoms' orbitals, made orthogonal by Löwdin's method, and our own script averages over energy, so counts and shares are approximate.", "A shell's centre is the mean energy of the middle 80% of its filled states, over all its element's atoms, and its marks are the means around their 10% and 90% points. Its count includes its share of the bonds, so a formally empty shell has one too.", "Energies are from the Fermi level, and states are counted down to −12 eV, or −17 for Y 4d. A shell may have gaps between its marks, so its centre is a mean and needn't be a level. Weight in a distant band can pull a mark far out, and the centre too.", "Densities of states are of both spins, and are converged to about 5%, except beside narrow peaks and in dips. Those at the Fermi level are averaged over about 0.1 eV, so beside a steep edge they take in its tail.", "The rest of the states lies in shells that aren't named, such as most elements' outer s, or in no orbital, as between the atoms. Most metals' empty p shells aren't projected on, so their neighbours' counts and shares take in part of that weight.", "The d shell of Y is wide enough to take in part of the neighbours' states, so its weight in the filled states and at the Fermi level can be too high.", "The remaining notes are on the crystal's structure and ground state.", "r²SCAN puts the magnetic metals Cr, Fe and Co too low in energy beside many of their compounds, so one that has been made can seem unstable, most of all where that element is among its competing phases.", "r²SCAN can give a metal moments that are too large, or that the real one lacks, and can choose the wrong order."], "values": {"filled_shells": {"Y 4d": {"electrons_per_atom": 2.1, "centre_eV": -1.75, "lower_mark_eV": -3.7, "upper_mark_eV": -0.4}, "Fe 3d": {"electrons_per_atom": 6.7, "centre_eV": -2.71, "lower_mark_eV": -3.8, "upper_mark_eV": -0.6}, "Ni 3d": {"electrons_per_atom": 8.8, "centre_eV": -2.14, "lower_mark_eV": -3.2, "upper_mark_eV": -1.3}}, "states_at_the_fermi_level_per_eV_per_atom": 0.62, "mean_states_per_eV_per_atom_in_ranges_from_the_fermi_level": {"−1.5 to 0 eV": 0.9, "−0.3 to 0 eV": 0.61, "0 to 0.3 eV": 0.66, "0 to 1.5 eV": 1.16}, "shares_at_the_fermi_level_percent": {"Y 4d": 45, "Fe 3d": 22, "Ni 3d": 14, "the rest": 19}, "states_at_the_fermi_level_per_eV_per_atom_of_its_element": {"Y 4d": 0.56, "Fe 3d": 0.55, "Ni 3d": 0.34}}, "structure": {"cell": {"a": 3.917, "b": 4.09, "c": 10.647}, "sites": [["Y", "2a", 0, 0, 0], ["Y", "2b", 0.5, 0, 0.2902], ["Fe", "2a", 0, 0, 0.7014], ["Ni", "2b", 0.5, 0, 0.5842]], "relaxed_in": "r²SCAN", "starting_structure": "a calculated one from the Alexandria database"}, "ground_state": {"method": "r²SCAN", "program": "our DFT code", "energy_above_hull_meV_per_atom": 85, "magnetic_order": "antiferromagnetic"}, "notes_on_the_results": {"notes": ["Within 1.5 eV of the Fermi level the density of states, per eV and atom and averaged over about 0.1 eV, is highest (1.51) at −0.60 eV. It stays above half of that from −1.23 to −0.33 eV. Within 1.5 eV of the Fermi level it is lowest (0.52) at −1.40 eV."]}, "run_times": {"this_property": ["Our DFT code, r²SCAN single point with density of states (8 atoms, 324 k-points, 1,904-point k-mesh for the density of states, spin-polarised): 66 s on 16 vCPUs (AMD EPYC)."]}}